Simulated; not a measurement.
{"formula": "KTi2Cl6", "space_group": "C2/m", "property": "relaxed structure and formation energy", "method": {"name": "r²SCAN+U+rVV10 (U = 1.4 eV on Ti)", "program": "dft", "known_error": "On oxides and halides with a U in our tests, it missed measured formation enthalpies by 0.03 eV per atom and volumes by 2% on average. Its competing phases and elements may have used any of our builds. Put on one zero, their energies agreed within 0.13 meV per atom in nine of ten, but about one magnetic run in fifty ended in another state."}, "notes": ["A learned potential took the relaxation's first steps, and DFT finished it. No distortion of lower symmetry was looked for, except any that an order of spins or orbitals brings, so the crystal may be unstable against one.", "The hull is built from a list of measured and predicted phases of these elements, in the same method. Most of those were relaxed by a learned potential and then loosely by DFT, which in a few left the potential's cell as it was.", "The energies of the metals with a U, and of O₂, F₂ and Cl₂, each have a shift that is fitted to measured formation enthalpies.", "A label such as Cl1 counts that element's sites, in the structure's order.", "The formation energy is relative to bcc K, Ti's fitted energy and Cl₂'s fitted energy.", "In our tests on five chlorides and bromides, the gap in r²SCAN with a U was up to 1.5 eV too narrow.", "r²SCAN+U+rVV10 can choose the wrong magnetic order, or give one to a crystal that really has none.", "A U can give moments to a compound with one d electron that really has none, as it does the metal SrVO₃, and VO₂, whose ions really pair.", "With a U, an order of the d orbitals can distort a crystal far more than it really does."], "caution": "Some of these results are doubtful; see the notes after them.", "structure": {"cell": {"a": 6.406, "b": 10.778, "c": 7.021, "beta": 90.55}, "sites": [["K", "2a", 0, 0, 0], ["Ti", "4h", 0, 0.341, 0.5], ["Cl", "4i", 0.369, 0, 0.7194], ["Cl", "8j", 0.1727, 0.176, 0.305]], "relaxed_in": "r²SCAN+U+rVV10 (U = 1.4 eV on Ti)", "before_relaxation": {"source": "a calculated one from the Alexandria database", "space_group": "P-31m", "cell": {"a": 6.182, "c": 7.512}, "sites": [["K", "1a", 0, 0, 0], ["Ti", "2d", "1/3", "2/3", 0.5], ["Cl", "6k", 0.3473, 0, 0.3086]]}}, "values": {"formation_energy_eV_per_atom": -1.985, "energy_above_hull_meV_per_atom": 7, "band_gap_eV": 0.57, "gap_is_direct": true, "least_direct_gap_eV": 0.57, "density_g_per_cm3": 2.38, "volume_Å3_per_atom": 26.93, "magnetic_order": "ferromagnetic", "kind_of_order_is_decided_in_this_method": false, "net_moment_μB_per_formula_unit": 3.0, "dimensions_of_bonding": 3, "is_polar": false, "nearest_neighbours_Å": {"Ti–Cl": 2.46, "K–Cl": 3.06}, "neighbours": {"K": "6 Cl (4 at 3.06 and 2 at 3.09 Å) [KCl₆ octahedron, angles 77 to 103°]", "Ti": "6 Cl (2 at 2.46, 2 at 2.50 and 2 at 2.51 Å) [TiCl₆ octahedron, angles 83 to 96°]", "Cl1": "2 Ti at 2.46 Å (88° apart) and 1 K at 3.09 Å", "Cl2": "2 Ti at 2.50 and 2.51 Å (97° apart) and 1 K at 3.06 Å"}, "shortest_distances_of_other_pairs_Å": {"Ti–Ti": 3.43}, "lowest_mixture_of_other_formulas": [{"formula": "KTi4Cl11", "space_group": "Pnma", "share_of_atoms": 0.711, "formation_energy_eV_per_atom": -1.95, "structure_is_from": "the Materials Project"}, {"formula": "K3TiCl6", "space_group": "P2_1/c", "share_of_atoms": 0.222, "formation_energy_eV_per_atom": -2.157, "structure_is_from": "the Materials Project"}, {"formula": "TiCl2", "space_group": "P-3m1", "share_of_atoms": 0.067, "formation_energy_eV_per_atom": -1.881, "structure_is_from": "the Materials Project"}], "energy_above_that_mixture_meV_per_atom": 7}, "notes_on_the_results": {"notes": ["The crystal's relaxation began in space group P-31m with 9 atoms in the primitive cell, and didn't keep that symmetry.", "Through its 6 Cl, Ti shares edges with 3 Ti. That count leaves out K.", "No other structure of this formula was found to lie lower.", "The magnetic order is undecided, since the lowest states are too close to rank with confidence.", "Occupations of the d shells' natural orbitals, out of 1 for each spin, with U = 1.4 eV on Ti: Ti, majority 0.99, 0.56, 0.20, 0.17, 0.07 and minority 0.17 × 2, 0.06, 0.05 × 2.", "The electrons with a U may settle in several states, and this is the lowest that a search found in this cell. The orbitals with a U have less symmetry than the starting structure, and the atoms were free to follow.", "The band gap is direct, at the zone-boundary point k = (0, 0, 0.5). Both edges of the gap belong to the majority spin. The valence bands are as high at the zone-boundary point k = (0.5, 0.5, 0), to within 0.01 eV. Here k is in the reciprocal axes of the conventional cell."]}, "run_times": {"relaxation_and_ground_state": ["The learned potential PET-MAD, first guess at the structure, which DFT may not use (9 atoms): 11 s on 4 vCPUs (Intel Xeon).", "r²SCAN+U+rVV10 single point, 5 runs (9 atoms, spin-polarised): from 18 s to 3.6 min (both of those: 48 k-points) on 4 vCPUs, summing to 6.5 min.", "r²SCAN+U+rVV10 search for the lowest filling of the orbitals, 3 runs (9 atoms, 12 k-points, spin-polarised, light settings): 9 s to 3.6 min each on 4 vCPUs, summing to 6.5 min.", "r²SCAN+U+rVV10 single point, 9 runs (9 atoms): from 6 s (3×3×3 k-mesh, spin-polarised, light settings) to 43 s (48 k-points, spin-polarised) on 4 vCPUs, summing to 2.7 min.", "r²SCAN+U+rVV10 single point, 22 runs (spin-polarised): from 5 s (9 atoms, 96 k-points, light settings) to 1.7 min (36 atoms, 48 k-points) on 16 vCPUs, summing to 5.6 min.", "r²SCAN+U+rVV10 relaxation, 7 runs (spin-polarised): from 8 s (9 atoms, 81 k-points, 6 steps) to 69 s (36 atoms, 24 k-points, 6 steps) on 16 vCPUs (AMD EPYC), summing to 2.4 min.", "r²SCAN+U+rVV10 single point with band energies, 2 runs (9 atoms, 192 k-points, spin-polarised): 14 s (bands at 146 k-points) and 19 s (bands at 52 k-points) on 16 vCPUs.", "Together these used 3.3 vCPU-hours."]}}